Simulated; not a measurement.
{"formula": "La3Ir3O11", "space_group": "Pn-3", "property": "a calculation that gave no result", "of": {"calculation": "magnetocrystalline anisotropy", "settings": {"functional": "r2SCAN", "self-consistent": false}}, "method": {"name": "magnetocrystalline anisotropy, for the crystal as relaxed in r²SCAN", "program": "dft"}, "notes": ["The remaining notes are on the crystal's structure and ground state.", "Without a U, r²SCAN can turn an insulating oxide or halide with moments into a metal.", "The magnetic orders were compared without spin–orbit coupling, which is strong on Ir, and can change which is lowest.", "r²SCAN can give a metal moments that are too large, or that the real one lacks, and can choose the wrong order."], "caution": "The crystal's structure or ground state is in some doubt; see the notes after the results.", "structure": {"origin_choice": 2, "cell": {"a": 9.501}, "sites": [["La", "4b", 0, 0, 0], ["La", "8e", 0.3863, 0.3863, 0.3863], ["Ir", "12g", 0.0926, 0.75, 0.25], ["O", "8e", 0.1444, 0.1444, 0.1444], ["O", "12f", 0.614, 0.25, 0.25], ["O", "24h", 0.042, 0.0852, 0.747]], "relaxed_in": "r²SCAN", "starting_structure": "a measured one from the Crystallography Open Database"}, "ground_state": {"method": "r²SCAN", "program": "dft", "energy_above_hull_meV_per_atom": 0, "magnetic_order": "ferrimagnetic", "kind_of_order_is_decided_in_this_method": false}, "notes_on_the_results": {"notes": ["The anisotropy is not settled, since the spins' response to spin–orbit coupling could not be solved.", "The remaining notes are on the crystal's structure and ground state.", "The magnetic order is undecided, since the lowest states are too close to rank with confidence.", "Spin–orbit coupling takes the ground state's largest spin moment from 0.44 to 0.14 μB."]}, "run_times": {"this_calculation": ["r²SCAN single point with force-theorem magnetic anisotropy, stopped by an error (68 atoms, 54 k-points, spin-polarised): 13 min on 16 vCPUs (AMD EPYC)."]}}